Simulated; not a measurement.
{"formula": "NiCrV4O12", "space_group": "P1", "property": "relaxed structure and formation energy", "method": {"name": "r²SCAN+U (U = 2.4 eV on Ni, 1 eV on Cr and 1 eV on V)", "program": "dft", "known_error": "On oxides and halides with a U in our tests, it missed measured formation enthalpies by 0.03 eV per atom and volumes by 1% on average. Its competing phases and elements may have used any of our builds. Put on one zero, their energies agreed within 0.13 meV per atom in nine of ten, but about one magnetic run in fifty ended in another state."}, "notes": ["A learned potential took the relaxation's first steps, and DFT finished it. No distortion of lower symmetry was looked for, except any that an order of spins or orbitals brings, so the crystal may be unstable against one.", "The hull is built from a list of measured and predicted phases of these elements, in the same method. Most of those were relaxed by a learned potential and then loosely by DFT, which in a few left the potential's cell as it was.", "The energies of the metals with a U, and of O₂, F₂ and Cl₂, each have a shift that is fitted to measured formation enthalpies.", "A label such as V1 counts that element's sites, in the structure's order.", "The formation energy is relative to Ni's fitted energy, Cr's fitted energy, V's fitted energy and O₂'s fitted energy.", "In our tests on oxides, the gap in r²SCAN with a U missed measured ones by 0.5 eV on average, and was about as often too wide as too narrow.", "r²SCAN+U can choose the wrong magnetic order, or give one to a crystal that really has none.", "With a U, an order of the d orbitals can distort a crystal far more than it really does."], "caution": "Some of these results are doubtful; see the notes after them.", "values": {"formation_energy_eV_per_atom": -2.209, "energy_above_hull_meV_per_atom": 53, "band_gap_eV": 0.27, "gap_is_direct": false, "least_direct_gap_eV": 0.33, "density_g_per_cm3": 3.59, "volume_Å3_per_atom": 13.01, "magnetic_order": "ferrimagnetic", "kind_of_order_is_decided_in_this_method": true, "net_moment_μB_per_formula_unit": 2.0, "dimensions_of_bonding": 3, "is_polar": true, "nearest_neighbours_Å": {"V–O": 1.64, "Cr–O": 1.96, "Ni–O": 1.98}, "neighbours": {"Ni": "6 O at 1.98 to 2.21 Å [NiO₆ octahedron, uneven bonds, angles 75 to 103°]", "Cr": "6 O at 1.96 to 2.05 Å [CrO₆ octahedron, angles 81 to 98°]", "V1, V3 and V4": "4 O at 1.64 to 1.77 Å [VO₄ tetrahedron, angles 106 to 113°]", "V2": "4 O at 1.70 to 1.84 Å [VO₄ tetrahedron, angles 102 to 119°]", "O1 and O12": "1 V at 1.64 to 1.67 Å and 1 Ni at 1.98 to 2.02 Å (V–O–Ni 144 to 152°)", "O2, O5, O8 and O11": "1 V at 1.70 to 1.77 Å, 1 Cr at 1.96 to 2.05 Å and 1 Ni at 2.06 to 2.21 Å", "O3, O4, O9 and O10": "2 V at 1.72 to 1.84 Å (136 to 140° apart)", "O6 and O7": "1 V at 1.66 to 1.70 Å and 1 Cr at 1.96 Å (V–O–Cr 143 to 156°)"}, "shortest_distances_of_other_pairs_Å": {"Ni–Cr": 3.16, "Ni–V": 3.24, "Cr–V": 3.26, "V–V": 3.26}, "lowest_mixture_of_other_formulas": [{"formula": "Cr2V4O13", "space_group": "P2_1/c", "share_of_atoms": 0.528, "formation_energy_eV_per_atom": -2.358, "structure_is_from": "the Materials Project"}, {"formula": "Ni2V2O7", "space_group": "P2_1/c", "share_of_atoms": 0.306, "formation_energy_eV_per_atom": -1.987, "structure_is_from": "the Materials Project"}, {"formula": "VO2", "space_group": "P2_1/c", "share_of_atoms": 0.167, "formation_energy_eV_per_atom": -2.465, "structure_is_from": "our own calculations"}], "energy_above_that_mixture_meV_per_atom": 53}, "structure": {"cell": {"a": 5.667, "b": 6.632, "c": 6.692, "alpha": 84.02, "beta": 75.55, "gamma": 74.14}, "sites": [["Ni", "1a", 0, 0, 0], ["Cr", "1a", 0.4976, 0.8359, 0.165], ["V", "1a", 0.4784, 0.3077, 0.2898], ["V", "1a", 0.4831, 0.7212, 0.6866], ["V", "1a", 0.9873, 0.525, 0.882], ["V", "1a", 0.988, 0.1203, 0.4724], ["O", "1a", 0.0108, 0.2945, 0.0114], ["O", "1a", 0.1169, 0.9468, 0.2807], ["O", "1a", 0.1765, 0.3004, 0.43], ["O", "1a", 0.2797, 0.5434, 0.737], ["O", "1a", 0.3833, 0.878, 0.9061], ["O", "1a", 0.4676, 0.5462, 0.1844], ["O", "1a", 0.5388, 0.8385, 0.4474], ["O", "1a", 0.5874, 0.1168, 0.1147], ["O", "1a", 0.6779, 0.2555, 0.4624], ["O", "1a", 0.7864, 0.5498, 0.7209], ["O", "1a", 0.8638, 0.734, 0.0478], ["O", "1a", 0.9924, 0.0021, 0.6994]], "relaxed_in": "r²SCAN+U (U = 2.4 eV on Ni, 1 eV on Cr and 1 eV on V)", "before_relaxation": {"source": "a calculated one from the Alexandria database", "space_group": "C2", "cell": {"a": 10.086, "b": 9.078, "c": 5.803, "beta": 110.75}, "sites": [["Ni", "2a", 0, 0, 0], ["Cr", "2b", 0, 0.8334, 0.5], ["V", "4c", 0.2034, 0.5106, 0.497], ["V", "4c", 0.2036, 0.3231, 0.9997], ["O", "4c", 0.1112, 0.8381, 0.8738], ["O", "4c", 0.1114, 0.993, 0.3924], ["O", "4c", 0.1366, 0.4255, 0.1959], ["O", "4c", 0.1412, 0.4026, 0.7007], ["O", "4c", 0.1415, 0.6876, 0.4678], ["O", "4c", 0.1486, 0.1472, 0.9868]]}}, "notes_on_the_results": {"notes": ["The crystal's relaxation began in space group C2 with 18 atoms in the primitive cell, and didn't keep that symmetry.", "Through its 6 O, Ni shares edges with 2 Cr, and corners with 6 V. Through its 6 O, Cr shares edges with 2 Ni, and corners with 6 V. Through their 4 O, V1 and V2 each share corners with 1 Ni, 2 Cr and 2 V (V–O–V 136 to 140°). Through their 4 O, V3 and V4 each share corners with 2 Ni, 1 Cr and 2 V (V–O–V 136 to 140°).", "Another structure of this formula, one from the Materials Project in space group C2, lies 3 meV per atom above the crystal, which counts as a tie, and has nearly the same volume.", "Against the structure on which the magnetic orders were first compared, the lowest one's relaxation strains the crystal by up to 1.2% and shifts atoms by up to 0.12 Å.", "Occupations of the d shells' natural orbitals, out of 1 for each spin, with U = 1 eV on Cr and 2.4 eV on Ni and 1 eV on V: Ni, majority 1.00, 0.99 × 3, 0.98 and minority 0.99 × 3, 0.14, 0.13; Cr, majority 0.97, 0.96 × 2, 0.34, 0.28 and minority 0.23, 0.21, 0.09 × 2, 0.08; V1, majority 0.37, 0.35, 0.33, 0.30, 0.28 and minority 0.35, 0.34, 0.32, 0.28 × 2; V2, majority 0.91, 0.35, 0.31, 0.30, 0.22 and minority 0.29, 0.27, 0.24, 0.20, 0.14. Other sites are left out.", "The electrons with a U may settle in several states, and this is the lowest that a search found in this cell. The orbitals with a U have less symmetry than the starting structure, and the atoms were free to follow.", "The band gap is indirect, from the zone-boundary point k = (0, 0, 0.5) to a point near k = (0.28, 0.05, −0.01). Both edges of the gap belong to the majority spin. The least direct gap within one spin lies at a point near k = (0.2, 0.02, 0.49). Here k is in the reciprocal axes of the conventional cell."]}, "run_times": {"relaxation_and_ground_state": ["The learned potential PET-OMat, first guess at the structure, which DFT may not use (18 atoms): 10 s on 4 vCPUs (AMD EPYC).", "r²SCAN+U single point, 7 runs (18 atoms): from 24 s (120 k-points, light settings) to 46 s (36 k-points, spin-polarised) on 4 vCPUs (AMD EPYC), summing to 4.1 min.", "r²SCAN+U single point, 81 runs: from 11 s (18 atoms, 36 k-points, spin-polarised, light settings) to 3.0 min (36 atoms, 192 k-points, spin-polarised) on 16 vCPUs (AMD EPYC), summing to 54 min.", "r²SCAN+U search for the lowest filling of the orbitals, 3 runs (18 atoms, 12 k-points, spin-polarised, light settings): 26 s to 3.3 min each on 4 vCPUs, summing to 6.1 min.", "r²SCAN+U relaxation, 7 runs (spin-polarised): from 49 s (18 atoms, 168 k-points, 7 steps) to 6.8 min (36 atoms, 96 k-points, 19 steps) on 16 vCPUs (AMD EPYC), summing to 18 min.", "r²SCAN+U single point, 2 runs (18 atoms, 120 k-points, spin-polarised, light settings): 39 to 61 s each on 16 vCPUs (AMD EPYC).", "r²SCAN+U single point with band energies, 3 runs (18 atoms, 384 k-points, spin-polarised): from 73 s (bands at 15 k-points) to 2.4 min (bands at 297 k-points) on 16 vCPUs (AMD EPYC), summing to 5.0 min.", "Together these used 21 vCPU-hours."]}}